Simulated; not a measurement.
{"formula": "Ba12SrCa3Ru8O36", "space_group": "P-3m1", "property": "orbital make-up of the electronic states", "method": {"name": "r²SCAN, with Löwdin's projections of the states", "program": "our DFT code", "known_error": "In our tests on 61 crystals, our DFT code and VASP agreed within 0.05 eV on a centre and 1 point on a share nine times in ten, but another choice of orbitals often changes a share by 10 to 60% of itself, and typically moves a centre by 0.1 eV, or by 0.3 for an early metal's d and 0.7 for a metal's p."}, "notes": ["Our DFT code projects the states on free atoms' orbitals, made orthogonal by Löwdin's method, and our own script averages over energy, so counts and shares are approximate.", "A shell's centre is the mean energy of the middle 80% of its filled states, over all its element's atoms, and its marks are the means around their 10% and 90% points. Its count includes its share of the bonds, so a formally empty shell has one too.", "What a shell has below the lowest energy that is counted, as in the 2s bands of N, O and F, is left out, so its count can be short.", "Energies are from the valence-band top, and states are counted down to −12 eV, or −17 for Ba 5p. A shell may have gaps between its marks, so its centre is a mean and needn't be a level. Weight in a distant band can pull a mark far out, and the centre too.", "The shares of the highest filled and the lowest empty state are means over any states that are degenerate with them. Those within 0.3 eV can differ, since a flatter band nearby can outweigh that state.", "The rest of the states lies in shells that aren't named, such as most elements' outer s, or in no orbital, as between the atoms. Most metals' empty p shells aren't projected on, so their neighbours' counts and shares take in part of that weight.", "The empty d shells of Ba, Sr and Ca are projected on for the shares, and not for the counts.", "The d shells of Ba, Sr and Ca are wide enough to take in part of the neighbours' states, so their weight in the filled states can be too high.", "These states are calculated without spin–orbit coupling, which would split Ba 5p.", "The remaining notes are on the crystal's structure and ground state.", "r²SCAN can choose the wrong magnetic order, or give one to a crystal that really has none."], "caution": "The crystal's structure or ground state is in some doubt; see the notes after the results.", "structure": {"cell": {"a": 5.91, "c": 29.645}, "sites": [["Ba", "2c", 0, 0, 0.1307], ["Ba", "2c", 0, 0, 0.377], ["Ba", "2d", "1/3", "2/3", 0.0614], ["Ba", "2d", "1/3", "2/3", 0.2078], ["Ba", "2d", "1/3", "2/3", 0.5469], ["Ba", "2d", "1/3", "2/3", 0.6992], ["Sr", "1a", 0, 0, 0], ["Ca", "1b", 0, 0, 0.5], ["Ca", "2c", 0, 0, 0.2539], ["Ru", "2d", "1/3", "2/3", 0.332], ["Ru", "2d", "1/3", "2/3", 0.422], ["Ru", "2d", "1/3", "2/3", 0.824], ["Ru", "2d", "1/3", "2/3", 0.9147], ["O", "6i", 0.178, 0.822, 0.2981], ["O", "6i", 0.178, 0.822, 0.4559], ["O", "6i", 0.1782, 0.8218, 0.79], ["O", "6i", 0.1771, 0.8229, 0.9473], ["O", "6i", 0.4845, 0.5155, 0.377], ["O", "6i", 0.4853, 0.5147, 0.8688]], "relaxed_in": "r²SCAN", "starting_structure": "a calculated one from the Materials Project"}, "values": {"filled_shells": {"Ba 5p": {"electrons_per_atom": 5.9, "centre_eV": -11.59, "lower_mark_eV": -11.9, "upper_mark_eV": -11.0}, "Ru 4d": {"electrons_per_atom": 5.6, "centre_eV": -4.25, "lower_mark_eV": -5.8, "upper_mark_eV": -0.2}, "O 2p": {"electrons_per_atom": 5.1, "centre_eV": -2.72, "lower_mark_eV": -5.3, "upper_mark_eV": -0.9}}, "shares_within_0.3_eV_of_the_valence_band_top_percent": {"O 2p": 53, "Ru 4d": 40, "Ba 5d": 3, "the rest": 3}, "shares_within_0.3_eV_of_the_conduction_band_bottom_percent": {"Ru 4d": 61, "O 2p": 30, "Ba 5d": 4, "Ca 3d": 1, "Sr 4d": 1, "the rest": 3}, "shares_of_the_highest_filled_state_percent": {"O 2p": 55, "Ru 4d": 40, "Ba 5d": 3, "the rest": 2}, "shares_of_the_lowest_empty_state_percent": {"Ru 4d": 64, "O 2p": 26, "Ba 5d": 6, "Ca 3d": 2, "the rest": 3}}, "ground_state": {"method": "r²SCAN", "program": "our DFT code", "energy_above_hull_meV_per_atom": 0, "magnetic_order": "antiferromagnetic"}, "notes_on_the_results": {"notes": ["The highest energy at which Ba 5p holds most of the states is −11.24 eV, and the next band begins 5.15 eV above that.", "The remaining notes are on the crystal's structure and ground state.", "Without a U, the gap in r²SCAN of a compound with moments on an open d shell can be several times too narrow.", "The ground state leaves out spin–orbit coupling, which is strong on Ru, and can change or remove the moments, and with them the order and any gap."]}, "run_times": {"this_property": ["Our DFT code, r²SCAN single point with density of states, 2 runs (60 atoms, 75 k-points, 363-point k-mesh for the density of states, spin-polarised): 22 to 33 min each on 16 vCPUs (Intel Xeon).", "Of these, the runs added for the analysis of the shells (methods run: r²SCAN) used 5.8 vCPU-hours.", "Of these, the runs added for the analysis of the band edges (methods run: r²SCAN) used 8.7 vCPU-hours.", "A calculation may also rest on runs that weren't added for it."]}}